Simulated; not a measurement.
{"formula": "SrPtBr4", "space_group": "I-4m2", "property": "electric field gradients and quadrupole couplings", "method": {"name": "r²SCAN+rVV10", "program": "dft", "known_error": "In our tests on 74 crystals, 83 quadrupole couplings of various elements lay typically 10% from the measured ones, and within 25% four times in five, though small ones can be far off."}, "notes": ["The gradients are for atoms at rest. Vzz is the tensor's principal value of largest size. A coupling is the size of eQVzz/h, for the isotope's tabulated quadrupole moment Q (Stone, IAEA, INDC(NDS)-0833, 2021).", "Spin–orbit coupling is left out, which can move the gradients at and beside Pt. In our tests it moved some heavy elements' by next to nothing, and Bi's in Bi₂Se₃ by over half.", "The remaining notes are on the crystal's structure and ground state.", "In our tests on compounds of Rh, Ir, Pd, Pt or Au with oxygen or a halogen, the gap in r²SCAN+rVV10 was typically 30 to 50% narrower than HSE06's, which may itself be too wide.", "With spin–orbit coupling a gap in r²SCAN+rVV10 is usually too narrow, so it needn't be nearer the real one than the gap without."], "structure": {"cell": {"a": 7.141, "c": 7.608}, "sites": [["Sr", "2a", 0, 0, 0], ["Pt", "2c", 0, 0.5, 0.25], ["Br", "8h", 0.2418, 0.7418, 0.25]], "relaxed_in": "r²SCAN+rVV10", "starting_structure": "a calculated one from the Alexandria database"}, "values": {"sites": {"Sr": {"Vzz_1e21_V_per_m2": -1.15, "asymmetry": 0.0, "isotope": "87Sr", "quadrupole_coupling_size_MHz": 8.46, "highest_NQR_line_MHz": 1.41}, "Pt": {"Vzz_1e21_V_per_m2": null}, "Br": {"Vzz_1e21_V_per_m2": 39.7, "asymmetry": 0.58, "Vzz_axis": "at right angles to c (towards a neighbouring Pt)", "isotope": "79Br", "quadrupole_coupling_size_MHz": 296, "highest_NQR_line_MHz": 156}}}, "ground_state": {"method": "r²SCAN+rVV10", "program": "dft", "energy_above_hull_meV_per_atom": 88, "magnetic_order": "none"}, "notes_on_the_results": {"notes": ["In 10²¹ V/m², Vzz comes out as −16.2 (asymmetry 0.00) at Pt. That isn't given as a value, since it's what is left of large parts that cancel, on which our codes have disagreed.", "By Löwdin's projections, Br's p orbital along the axis of Vzz holds 1.56 electrons, and the two across it 1.88 each on average. These counts move charge from anions to cations, so they compare only between sites with like neighbours, and to about 0.03 electron. In our tests such counts followed large changes of a gradient, but not always those of about 10%."]}, "run_times": {"this_property": ["r²SCAN+rVV10 single point with electric field gradients (6 atoms, 192 k-points): 13 s on 4 vCPUs (Intel Xeon).", "r²SCAN+rVV10 single point (6 atoms, 192 k-points): 14 s on 4 vCPUs (Intel Xeon).", "Together these used 1.8 vCPU-minutes."]}}